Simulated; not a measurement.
{"formula": "Ag2Pd(NO2)4", "space_group": "P2_1/c", "property": "elastic stiffness", "method": {"name": "r²SCAN, from the stresses under strains of about 1% with the atoms relaxed, at 0 K", "program": "dft", "known_error": "In our tests of r²SCAN on semiconductors and insulators without moments, the bulk modulus was typically 6% from the measured one (167 crystals), and the shear modulus 4%, mostly too high (57)."}, "notes": ["The constants are the independent ones, in Voigt's notation, with x along a and y in the plane of a and b.", "The first three moduli are a polycrystal's, as Hill's means of Reuss's and Voigt's bounds, and they give the sound speeds and the Debye temperature. The hydrostatic bulk modulus is a single crystal's, in the limit of zero pressure. The minimum conductivity is Cahill's estimate of what vibrations alone would carry in the same solid fully disordered, at high temperature, and isn't the crystal's.", "An elastically stable crystal can still have unstable vibrations.", "The remaining notes are on the crystal's structure and ground state.", "r²SCAN puts Cu's and Ag's filled d levels too high, so such a compound's gap is typically 0.8 to 1.5 eV too narrow, and can close."], "caution": "Some of these results are doubtful; see the notes after them.", "structure": {"cell": {"a": 7.581, "b": 14.818, "c": 8.542, "beta": 124.35}, "sites": [["Ag", "4e", 0.1437, 0.1593, 0.0726], ["Ag", "4e", 0.2767, 0.5814, 0.2688], ["Pd", "4e", 0.2956, 0.6304, 0.8388], ["N", "4e", 0.0682, 0.5351, 0.772], ["N", "4e", 0.1404, 0.7177, 0.908], ["N", "4e", 0.4453, 0.5454, 0.7597], ["N", "4e", 0.4678, 0.2211, 0.5811], ["O", "4e", 0.0351, 0.6869, 0.9649], ["O", "4e", 0.0914, 0.0182, 0.3916], ["O", "4e", 0.1016, 0.0326, 0.8902], ["O", "4e", 0.1397, 0.6993, 0.3864], ["O", "4e", 0.2945, 0.2127, 0.4297], ["O", "4e", 0.4552, 0.0367, 0.2944], ["O", "4e", 0.4677, 0.0749, 0.8151], ["O", "4e", 0.5045, 0.717, 0.3084]], "relaxed_in": "r²SCAN", "starting_structure": "a calculated one from the Materials Project"}, "values": {"bulk_modulus_GPa": 24.1, "shear_modulus_GPa": 6.7, "young_modulus_GPa": 18.4, "poisson_ratio": 0.37, "elastically_stable": true, "elastic_constants_GPa": {"C11": 44.2, "C12": 33.0, "C13": 17.4, "C22": 56.6, "C23": 18.0, "C33": 26.1, "C44": 6.7, "C55": 5.4, "C66": 13.4, "C15": -3.2, "C25": -3.8, "C35": 6.1, "C46": -1.5}, "density_g_per_cm3": 4.24, "hydrostatic_bulk_modulus_GPa": 18.9, "bulk_modulus_bounds_GPa": [18.9, 29.3], "shear_modulus_bounds_GPa": [4.4, 9.0], "universal_anisotropy_index": 5.8, "bulk_over_shear_modulus": 3.6, "young_moduli_along_x_y_z_GPa": [17.9, 26.0, 7.2], "linear_compressibilities_along_x_y_z_per_TPa": [-3.22, -4.99, 61.4], "longitudinal_sound_speed_km_per_s": 2.79, "transverse_sound_speed_km_per_s": 1.26, "mean_sound_speed_km_per_s": 1.42, "debye_temperature_K": 178, "minimum_lattice_thermal_conductivity_W_per_m_K": 0.53}, "ground_state": {"method": "r²SCAN", "program": "dft", "energy_above_hull_meV_per_atom": 71, "magnetic_order": "none"}, "notes_on_the_results": {"notes": ["The crystal is so anisotropic that its polycrystal's moduli are only a rough guide."]}, "run_times": {"this_property": ["r²SCAN relaxation in a fixed cell for the elastic constants, 9 runs (60 atoms, 24 k-points): from 63 s (7 steps) to 1.8 min (9 steps) on 16 vCPUs (AMD EPYC), summing to 12 min."]}}